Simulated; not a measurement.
{"formula": "GeSi", "space_group": "Pmma", "property": "band gap under pressure", "method": {"name": "r²SCAN, from cells of slightly less and more volume with the shape and atoms relaxed, at 0 K", "program": "dft", "known_error": "In our tests of r²SCAN on nine mostly stiff crystals without moments, the gap's dE/d ln V was on average 1.0 eV from the measured one and its dE/dP 7 meV per GPa, though a soft crystal's error per GPa can be many times that."}, "caution": "Some of these results are doubtful; see the notes after them.", "structure": {"cell": {"a": 3.922, "b": 3.927, "c": 5.549}, "sites": [["Ge", "2e", 0.25, 0, 0.1306], ["Si", "2f", 0.25, 0.5, 0.38]], "relaxed_in": "r²SCAN", "starting_structure": "a calculated one from the Alexandria database"}, "values": {"gap_slope_with_pressure_meV_per_GPa": null, "gap_slope_with_log_volume_eV": null, "least_direct_gap_slope_with_log_volume_eV": 1.25, "hydrostatic_bulk_modulus_GPa": 84.5}, "ground_state": {"method": "r²SCAN", "program": "dft", "energy_above_hull_meV_per_atom": 10, "band_gap_eV": 0.57, "magnetic_order": "none"}, "notes_on_the_results": {"notes": ["With 2% less and more volume (steps of 0.02 in ln V), and the shape and atoms relaxed, the pressure changes by +1.77 and −1.61 GPa, which is a bulk modulus of 84.5 GPa. Each 1% of volume changes a by 0.34%, b by 0.33% and c by 0.33%.", "The r²SCAN gap changes by −37 meV when squeezed and by +1 meV when stretched. Those make no single slope, as the bottom of the conduction bands moves to another k-point when stretched. The squeezed side alone gives a dE/d ln V of 1.84 eV and the stretched side 0.05, and neither counts as a result.", "The least direct gap changes by −27 meV when squeezed and by +23 meV when stretched, so its dE/d ln V is 1.25 eV and its dE/dP is −14.8 meV per GPa.", "The remaining notes are on the crystal's structure and ground state.", "At its size, the gap in r²SCAN is typically 20 to 40% too narrow, by our tests, and can be under half the real one."]}, "run_times": {"this_property": ["r²SCAN relaxation in a fixed cell, 6 runs (4 atoms, 420 k-points): from 7 s (1 step) to 11 s (3 steps) on 4 vCPUs (AMD EPYC), summing to 53 s.", "r²SCAN single point with band energies, 3 runs (4 atoms, bands at 76 k-points): from 6 s (280 k-points) to 6 s (240 k-points) on 4 vCPUs (AMD EPYC), summing to 18 s.", "Together these used 4.7 vCPU-minutes."]}}